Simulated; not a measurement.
{"step": "Ta((CH3)3CN)(N(CH3)2)(NH3)* → Ta((CH3)3CN)(HN(CH3)2)(NH2)*", "face": "ε-TaN(10-11)", "about": "Part of a network of reactions for the thermal atomic layer deposition of TaN on itself. The slab was cut from the crystal at rev-vdW-DF2's lattice (a = 5.210, c = 2.913 Å), and is 9.2 Å thick, with its lowest 58% of atoms held and N outermost. In rev-vdW-DF2 it had the lowest surface energy of 12 endings with the film's own formula, of 4 low-index faces that aren't polar, each in its smallest cell. In rev-vdW-DF2's tests of this slab with Cl, CO and an adatom, a finer k-mesh than the energies' moved an energy of adsorption by up to 0.02 eV (0.7%), a wider cell (where the site was the same) by 0.006 eV (0.3%), and more held layers by 0.03 eV (1.1%), where the percentages are of those energies' mean size. Vibrations are taken on a rigid slab, so by the reduced mass the stretch of a bond to one of its N, other than H's, can be a quarter or more too low. The film is taken to be this form of the crystal, though it may grow in another, or be amorphous.", "method": "Plane-wave PAW DFT in our DFT code. rev-vdW-DF2 made the structures and vibrations, from starts that learned potentials proposed, and r²SCAN+rVV10, optB88-vdW and RPBE are single points on those structures. optB88-vdW is close kin to rev-vdW-DF2, so their agreement shows little, and RPBE has no dispersion, so it binds large fragments too weakly. A star marks what is adsorbed. Each fragment is alone in its cell on a clean face, where a film that grows is crowded and rough. Energies are electronic, with no zero-point energy unless they say so. The slab is Ta84N84, with its lowest 98 atoms held, in a cell of 1.96 nm² by 27.5 Å, with a dipole correction. Its k-mesh is 2×2 shifted for structures and 2×2 shifted for energies, which are extrapolated from a Gaussian smearing of 0.2 eV. Each energy had a search for lower electronic states. rev-vdW-DF2's also tested for a magnet, and the other methods have spin only where it found one. Wavenumbers are with the slab held still, so by the reduced mass the stretch of a bond to one of its atoms is too low, by up to about half where that atom is much the lighter. Reactants and products are each at their lowest found, and apart, from runs that aren't among those timed here. Atoms count as bonded within 1.22 times the sum of their covalent radii plus 0.1 Å, and hollows of different stacking aren't told apart.", "search": "The learned potential PET-MAD began 18 scans and 40 guesses with the bonds half made, and refined the lowest, which it also tried at 24 other places. Another learned potential climbed from 32 copies of the lowest tops. DFT tried 4 of the lowest paths, and a lower one may exist. Moves between sites and conformers are taken to be faster than the step. One calculator jumped between all these structures, which is the likely cause of any warning on its trajectory's energy.", "known_errors": ["Against 15 barriers of small molecules on Ru, Rh, Ir and NiAl, derived from measurements (three are those of functionals that match molecular beams, one of them RPBE), the mean absolute error was 0.41 eV (46% of the mean size) in rev-vdW-DF2, 0.50 (55%) in r²SCAN+rVV10, 0.35 (39%) in optB88-vdW and 0.16 (18%) in RPBE. On average rev-vdW-DF2 put the 7 from the gas 0.56 eV (77%) too low, the 5 splittings on the surface 0.29 eV (31%) too low and the 3 recombinations 0.28 eV (22%) too high. In rev-vdW-DF2, 29 differences between them of over 0.2 eV (0.87 on average) were 58% off, and 86% had the right sign. So rev-vdW-DF2 missed our pass mark (0.2 eV and 25%, with differences under 50% off and 85% right in sign). RPBE met it. Trends between faces are barely tested. No measured case had a halogen, a precursor or a large ligand, or was on Mo or a silicide.", "In all 26 whole reactions that were checked against tabulated enthalpies (of metal halides, carbonyls and RuO₄), all four methods put the way from the gaseous precursor to the film too far uphill, by a mean 1.6 to 1.9 eV a molecule (47% to 57% of the mean size). Their spread doesn't show this error, and how it's shared among the steps is unknown.", "A random 162 steps were searched again on PET-MAD alone, about three times as hard and from another seed. In rev-vdW-DF2 its top was over 0.1 eV lower (about 14% of a typical barrier) in 24, and that much higher in 11. Only 10 of the lower ones were converged saddles that lead to the products, and those were at most 0.5 eV lower.", "As a test of the program alone, VASP made r²SCAN+rVV10 single points on the same structures for 1099 steps of smaller fragments without spin. Its barriers differed from our DFT code's by a mean 0.004 eV (0.6% of their mean size), and by at most 0.03."], "outcome": "The top is a saddle that was converged on DFT's forces, with a negative curvature along its mode. DFT relaxations from its two sides gave the structures before and after it. Those could stop at 0.05 eV/Å, so either may be a shelf and no true minimum.", "top_above_the_reactants_eV": {"rev-vdW-DF2": 1.48, "r²SCAN+rVV10": 1.58, "optB88-vdW": 1.56, "RPBE": 1.46, "range": "0.12 eV, 8% of their mean size (0.10 eV without RPBE)"}, "reaction_energy_eV": {"rev-vdW-DF2": -0.15, "r²SCAN+rVV10": -0.16, "optB88-vdW": -0.15, "RPBE": -0.25, "range": "0.10 eV, 56% of their mean size (0.01 eV without RPBE)", "signs": "agree"}, "rates": {"about": "By transition-state theory, at kT/h over the highest in free energy of the top and the two sides, with no tunnelling, diffusion or count of equivalent paths. Where two fragments meet, a constant is per site, and is to be multiplied by both coverages. The adsorbate's atoms vibrate harmonically on a rigid slab, with imaginary modes and those under 50 cm⁻¹ raised to that, which understates the entropy of what is loosely bound.", "°C": [200, 300, 400], "forward": {"rev-vdW-DF2_zero_point_change_to_the_top_eV": -0.16, "rev-vdW-DF2_prefactor_over_the_top_at_300_°C_per_s": "4.9e+12", "log10_rate_constant_per_s": {"rev-vdW-DF2": [-1.5, 1.1, 2.8], "r²SCAN+rVV10": [-2.5, 0.2, 2.1], "optB88-vdW": [-2.3, 0.4, 2.2], "RPBE": [-1.2, 1.3, 3.0], "range": [1.3, 1.1, 0.9], "range_without_RPBE": [1.0, 0.9, 0.7]}}, "backward": {"rev-vdW-DF2_zero_point_change_to_the_top_eV": -0.18, "rev-vdW-DF2_prefactor_over_the_top_at_300_°C_per_s": "6.5e+12", "log10_rate_constant_per_s": {"rev-vdW-DF2": [-2.7, 0.0, 2.0], "r²SCAN+rVV10": [-3.9, -0.9, 1.2], "optB88-vdW": [-3.6, -0.7, 1.4], "RPBE": [-3.6, -0.7, 1.4], "range": [1.2, 0.9, 0.8], "range_without_RPBE": [1.2, 0.9, 0.8]}}}, "in_rev-vdW-DF2": {"apart": {"Ta((CH3)3CN)(N(CH3)2)(NH3)*": "Ta to 1 N and 4 Ta; N to 1 Ta (×2)", "Ta((CH3)3CN)(HN(CH3)2)(NH2)*": "Ta to 1 N and 4 Ta; N to 1 Ta (×2)"}, "along_the_path": {"before": {"eV_against_the_top_on_the_structures_mesh": -0.83, "parting_N25–H27_Å": 1.03, "forming_N20–H27_Å": 2.88, "bonded": "Ta to 2 N and 4 Ta; N to 1 Ta"}, "top": {"eV_against_the_top_on_the_structures_mesh": 0.0, "parting_N25–H27_Å": 1.33, "forming_N20–H27_Å": 1.29, "bonded": "Ta to 2 N and 4 Ta; N to 1 Ta"}, "after": {"eV_against_the_top_on_the_structures_mesh": -1.03, "parting_N25–H27_Å": 3.3, "forming_N20–H27_Å": 1.03, "bonded": "Ta to 2 N and 4 Ta; N to 1 Ta (×2)"}}, "at_the_top": {"bonds_to_the_slab_Å": {"Ta1–N(s)": [2.08, 2.15], "Ta1–Ta(s)": [2.78, 3.11, 3.13, 3.44], "N15–Ta(s)": [2.05]}, "own_bonds_Å": {"C2–C6": 1.53, "C6–C7": 1.54, "C6–C11": 1.54, "Ta1–N15": 2.02, "C6–N15": 1.49, "Ta1–N20": 2.31, "C16–N20": 1.45, "N20–C21": 1.46, "Ta1–N25": 2.22, "N20–H27": 1.29, "N25–H27": 1.33}, "bader_charge_e": 0.33, "bader_charges_e": {"Ta1": 1.93, "C2": 0.02, "C6": 0.35, "C7": 0.03, "C11": -0.01, "N15": -1.33, "C16": 0.27, "N20": -1.12, "C21": 0.33, "N25": -1.24}, "work_function_eV": {"clean": 4.27, "with_it": 3.46}, "d_band_centre_of_the_bonded_atoms_when_clean_eV": 0.95, "largest_move_of_a_slab_atom_Å": 0.21, "wavenumbers_cm-1": "1322i 40 66 71 91 104 114 122 137 150 169 192 206 218 225 228 243 259 268 308 312 347 361 385 396 428 443 483 499 575 597 606 673 769 891 900 918 927 932 1003 1008 1015 1039 1096 1127 1155 1198 1201 1210 1334 1335 1341 1369 1391 1403 1413 1416 1420 1427 1434 1436 1445 1455 1461 1464 1577 1660 2602 2808 2850 2902 2910 2919 2925 2942 2979 2994 2998 3012 3018 3022 3025 3370 3467", "structure_Å": "Ta1 0.00 0.00 1.06; C2 4.02 0.03 2.43; H3 4.62 0.72 1.82; H4 4.02 -0.95 1.93; H5 4.51 -0.09 3.41; C6 2.59 0.53 2.61; C7 2.63 1.93 3.26; H8 1.62 2.34 3.40; H9 3.18 2.63 2.62; H10 3.13 1.88 4.24; C11 1.85 -0.47 3.51; H12 1.83 -1.47 3.03; H13 0.81 -0.16 3.74; H14 2.35 -0.58 4.48; N15 1.90 0.65 1.30; C16 -2.98 -1.00 2.06; H17 -3.24 0.06 1.87; H18 -3.62 -1.34 2.90; H19 -3.28 -1.67 1.19; N20 -1.56 -1.13 2.35; C21 -1.24 -2.48 2.81; H22 -0.19 -2.55 3.11; H23 -1.88 -2.77 3.67; H24 -1.42 -3.22 2.01; N25 -0.93 1.21 2.67; H26 -0.33 1.76 3.30; H27 -1.32 -0.03 2.97; H28 -1.70 1.81 2.37; Ta(s) -0.90 -1.12 -1.32; Ta(s) -1.28 2.09 -0.84; Ta(s) 2.33 -1.67 -0.85; N(s) 0.22 0.69 -0.89; Ta(s) 2.14 1.73 -0.43; N(s) 0.49 -1.89 0.16"}}, "run_times": ["a search for a fragment's poses with the learned potential PET-MAD (196 atoms): 1,677 s on 16 vCPUs (Intel Xeon).", "a search for a step's saddles with the learned potential PET-MAD (196 atoms): 1,192 s on 16 vCPUs (AMD EPYC).", "rev-vdW-DF2 search for a saddle and its ends in our DFT code, with the learned potential PET-MAD choosing the steps, 2 runs (196 atoms): 3,729 to 7,435 s each on 16 vCPUs (AMD EPYC).", "rev-vdW-DF2 relaxation of a slab in our DFT code (168 atoms): 202 s on 16 vCPUs (Intel Xeon).", "a run of our DFT code that needed more memory, 2 runs (168 to 196 atoms): 312 to 426 s each on 16 vCPUs (AMD EPYC, Intel Xeon).", "rev-vdW-DF2 single point on a slab in our DFT code, with a search for lower electronic states, 2 runs (168 to 196 atoms): 890 to 986 s each on 32 vCPUs (AMD EPYC).", "r²SCAN+rVV10 single point on a slab in our DFT code, with a search for lower electronic states, 2 runs (168 to 196 atoms): 634 to 1,000 s each on 16 vCPUs (AMD EPYC, Intel Xeon).", "optB88-vdW single point on a slab in our DFT code, with a search for lower electronic states, 2 runs (168 to 196 atoms): 443 to 496 s each on 16 vCPUs (Intel Xeon).", "RPBE single point on a slab in our DFT code, with a search for lower electronic states, 2 runs (168 to 196 atoms): 392 to 431 s each on 16 vCPUs (Intel Xeon).", "rev-vdW-DF2 single point on a slab in our DFT code, with a search for lower electronic states (168 atoms): 192 s on 16 vCPUs (AMD EPYC).", "searches for saddles and their ends with a learned potential, and not DFT (196 atoms): 37 s on one shared H100.", "rev-vdW-DF2 force constants of an adsorbate by finite differences in our DFT code, 5 runs (196 atoms): 3,230 to 6,612 s each on 16 vCPUs (AMD EPYC, Intel Xeon)."]}